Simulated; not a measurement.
{"formula": "SrYCuTe2S", "space_group": "Cmcm", "property": "Bader charges", "method": {"name": "r²SCAN+rVV10, with Bader's analysis of the density", "program": "our DFT code", "known_error": "In our tests on over 100 crystals, our DFT code's and VASP's mean charges of an element differed by 0.01 e in the median, and by about 0.3 e at most, in perchlorates, where our DFT code's match a calculation with all the electrons."}, "notes": ["A Bader charge is not an oxidation state: in a salt it's usually smaller, and in an alloy it also counts how the atoms share the space.", "Our own script averages the atoms' charges, and gives any maximum of the density on a bond between two like atoms of a non-metal or metalloid to those atoms.", "The values leave out spin–orbit coupling.", "The remaining notes are on the crystal's structure and ground state.", "r²SCAN+rVV10 puts Cu's and Ag's filled d levels too high, so such a compound's gap is typically 0.6 to 1.1 eV too narrow, and can close.", "With spin–orbit coupling a gap in r²SCAN+rVV10 is usually too narrow, so it needn't be nearer the real one than the gap without."], "values": {"mean_charges_e": {"Sr": 1.5, "Y": 1.89, "Cu": 0.26, "Te": -1.17, "S": -1.31}, "mean_basin_volumes_Å3": {"Sr": 19.6, "Y": 15.2, "Cu": 15.0, "Te": 39.8, "S": 27.2}}, "structure": {"cell": {"a": 4.191, "b": 14.253, "c": 10.485}, "sites": [["Sr", "4c", 0, 0.2793, 0.25], ["Y", "4a", 0, 0, 0], ["Cu", "4c", 0, 0.5212, 0.25], ["Te", "8f", 0, 0.3538, 0.5656], ["S", "4c", 0, 0.9357, 0.25]], "relaxed_in": "r²SCAN+rVV10", "starting_structure": "a calculated one from the Open Quantum Materials Database"}, "ground_state": {"method": "r²SCAN+rVV10", "program": "our DFT code", "energy_above_hull_meV_per_atom": 25, "magnetic_order": "none"}, "run_times": {"this_property": ["Our DFT code, r²SCAN+rVV10 single point with Bader charges (12 atoms, 144 k-points): 42 s on 4 vCPUs (AMD EPYC)."]}}